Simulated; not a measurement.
{"fragment": "HCOO", "formula": "CHO2", "face": "Rh(111)", "about": "Part of a network of reactions for the thermal atomic layer deposition of Rh on itself. The slab was cut from the crystal at rev-vdW-DF2's lattice (a = 3.811 Å), and is 6.6 Å thick, with its lowest 50% of atoms held. In rev-vdW-DF2's tests of this slab with Cl, CO and an adatom, a finer k-mesh than the energies' moved an energy of adsorption by up to 0.01 eV (0.6%), a wider cell (where the site was the same) by 0.04 eV (2.1%), and more held layers by 0.06 eV (3.0%), where the percentages are of those energies' mean size. The clean slab has no moment in rev-vdW-DF2, but r²SCAN+rVV10 has a magnetic state that is 3 meV an atom lower, which isn't used.", "method": "Plane-wave PAW DFT. rev-vdW-DF2 made the structures and vibrations, from starts that learned potentials proposed, and r²SCAN+rVV10, optB88-vdW and RPBE are single points on those structures. optB88-vdW is close kin to rev-vdW-DF2, so their agreement shows little, and RPBE has no dispersion, so it binds large fragments too weakly. A star marks what is adsorbed. Each fragment is alone in its cell on a clean face, where a film that grows is crowded and rough. Energies are electronic, with no zero-point energy unless they say so. The slab is Rh64, with its lowest 32 atoms held, in a cell of 1.01 nm² by 22.5 Å, with a dipole correction. Its k-mesh is 2×2 shifted for structures and 3×3 shifted for energies, which are extrapolated from a Gaussian smearing of 0.2 eV. Each energy had a search for lower electronic states. rev-vdW-DF2's also tested for a magnet, and the other methods have spin only where it found one. Free molecules and solids were relaxed in rev-vdW-DF2 too, in cells and meshes of their own, and each method has one cutoff for them and the slab. Atoms count as bonded within 1.22 times the sum of their covalent radii plus 0.1 Å, and hollows of different stacking aren't told apart. Wavenumbers are with the slab held still, so by the reduced mass the stretch of a bond to one of its atoms is too low, by up to about half where that atom is much the lighter.", "search": "The learned potential PET-MAD relaxed 112 starts, which were made by docking it at random sites. It then tried 64 changes to the lowest. Another learned potential relaxed 144 more starts. DFT relaxed 2 of the proposed structures.", "known_errors": ["Against 9 binding energies of H, O and small molecules on Ru, Rh and Ir, derived from measurements, the mean absolute error was 0.33 eV (29% of the mean size) in rev-vdW-DF2, 0.49 (43%) in r²SCAN+rVV10, 0.33 (29%) in optB88-vdW and 0.29 (25%) in RPBE. In rev-vdW-DF2, all of them were too strong. RPBE's error is mostly that of NH₃ and two alkanes, which it binds too weakly or not at all. In rev-vdW-DF2, 7 differences between them of over 0.2 eV (0.61 on average) were 25% off, and 100% had the right sign. So rev-vdW-DF2 missed our pass mark (0.2 eV and 25%, with differences under 50% off and 85% right in sign). Trends between faces are barely tested. No measured case had a halogen, a precursor or a large ligand, or was on Mo or a compound.", "A random 75 early fragments were searched again, about three times as hard and from another seed. In rev-vdW-DF2 that found a state over 0.1 eV lower (3% of a mean formation energy) in 6 of them, by at most 0.8 eV. The larger ones among them had had about 50 to 65 starts on PET-MAD, where later ones have 112."], "formation_energy_eV": {"reaction": "2 H2O(g) + CH4(g) → HCOO* + 3.5 H2(g)", "rev-vdW-DF2": 1.13, "r²SCAN+rVV10": 1.17, "optB88-vdW": 0.98, "RPBE": 2.0, "range": "1.02 eV, 77% of their mean size (0.19 eV without RPBE)", "signs": "agree"}, "in_rev-vdW-DF2": {"bonded": "O to 1 Rh (×2)", "bonds_to_the_slab_Å": {"O1–Rh(s)": [2.09], "O4–Rh(s)": [2.09]}, "own_bonds_Å": {"O1–C2": 1.27, "C2–H3": 1.11, "C2–O4": 1.27}, "bader_charge_e": -0.52, "bader_charges_e": {"O1": -1.09, "C2": 1.57, "H3": 0.08, "O4": -1.09}, "work_function_eV": {"clean": 5.43, "with_it": 5.14}, "d_band_centre_of_the_bonded_atoms_when_clean_eV": -1.77, "largest_move_of_a_slab_atom_Å": 0.07, "wavenumbers_cm-1": "81 111 122 312 316 348 742 957 1292 1319 1486 2947", "structure_Å": "O1 0.00 0.00 2.15; C2 -0.57 0.99 2.70; H3 -0.57 0.99 3.81; O4 -1.14 1.97 2.15; Rh(s) 0.10 -0.20 0.07; Rh(s) -1.26 2.15 0.07"}, "run_times": ["a search for a fragment's poses with the learned potential PET-MAD (68 atoms): 544 s on 16 vCPUs (AMD EPYC).", "relaxations with a learned potential, and not DFT (68 atoms): 24 s on one shared H100.", "rev-vdW-DF2 relaxation of a slab, 3 runs (64 to 68 atoms): 27 to 109 s each on 16 vCPUs (AMD EPYC).", "rev-vdW-DF2 single point on a slab, with a search for lower electronic states, 3 runs (64 to 68 atoms): 21 to 316 s each on 16 vCPUs (AMD EPYC).", "r²SCAN+rVV10 single point on a slab, with a search for lower electronic states, 2 runs (64 to 68 atoms): 103 to 151 s each on 16 vCPUs (AMD EPYC).", "optB88-vdW single point on a slab, with a search for lower electronic states, 2 runs (64 to 68 atoms): 43 to 67 s each on 16 vCPUs (AMD EPYC).", "RPBE single point on a slab, with a search for lower electronic states, 2 runs (64 to 68 atoms): 26 to 46 s each on 16 vCPUs (AMD EPYC).", "rev-vdW-DF2 force constants of an adsorbate by finite differences in the DFT code (68 atoms): 377 s on 16 vCPUs (AMD EPYC)."]}